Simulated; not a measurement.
{"formula": "CuGaTeS", "space_group": "Cc", "property": "point defect", "of": {"defect": "Si on Ga's site"}, "method": {"name": "HSE06 supercell at one k-point, with the atoms held where r²SCAN left them after a search in PBEsol, and corrected for its size", "program": "VASP 6.6.1, with our DFT code for the band gap and the permittivities, and pydefect 0.10.1 for the correction"}, "notes": ["Charges from +1 to −1 were calculated, in a supercell of 48 atoms whose images lie 10.6 Å apart. There, at one mean-value k-point, away from Γ, VASP relaxed eleven defect structures with PBEsol, and then, with r²SCAN, the best at each charge that the defect held. A relaxation stops, often at its first step in the second functional, once it is predicted to gain under 4 meV more in the first or 8 meV in the second, and that gain is counted. One that runs out of steps may have up to 50 meV left. The size correction (after Kumagai and Oba) uses a static permittivity of 11.8 to 12.9 by axis.", "Only the nearest neighbours are listed, so longer bonds may be left out.", "The remaining notes are on the crystal's structure and ground state.", "r²SCAN puts Cu's and Ag's filled d levels too high, so such a compound's gap is typically 0.6 to 1.1 eV too narrow, and can close."], "values": {"host_band_gap_eV": 1.62, "stable_charges": [1, -1], "further_charges_may_be_stable": true, "transition_levels": [{"charges": "+1/-1", "above_valence_band_eV": 1.47, "below_conduction_band_eV": 0.15}]}, "structure": {"cell": {"a": 8.021, "b": 8.025, "c": 6.854, "beta": 124.91}, "sites": [["Cu", "4a", 0, 0.1517, 0], ["Ga", "4a", 0.0433, 0.3916, 0.4996], ["Te", "4a", 0.1456, 0.1189, 0.7502], ["S", "4a", 0.1524, 0.3752, 0.2495]], "relaxed_in": "r²SCAN", "starting_structure": "a calculated one from the Open Quantum Materials Database"}, "ground_state": {"method": "r²SCAN", "program": "our DFT code", "energy_above_hull_meV_per_atom": 40, "magnetic_order": "none"}, "notes_on_the_results": {"notes": ["VASP then ran HSE06 on three of the defect's structures and on the perfect cell, with the atoms held. Those are the states that were stable in r²SCAN or might become so, and the hybrid hasn't tested any other charge. The valence-band top is the perfect cell's highest level, moved by r²SCAN's step from its k-point to the true top, and the gap of 1.6 eV is HSE06's by our DFT code. These values leave out spin–orbit coupling, which narrows the ground state's gap by 0.03 eV.", "As the Fermi level rises through the gap, the defect's charge goes from +1 to −1. (+1/−1) lies 1.47 eV above the valence-band top and 0.15 eV below the conduction-band bottom. It takes more than one electron at once, but there the charge 0 lies 0.07 eV higher, so near that a negative U isn't shown.", "Counting from the valence-band top, the study from r²SCAN's energies, in the same gap, has (+1/0) at 1.44 eV; (0/−1) at 1.45 eV.", "At a charge of +1, it has 2 S at 2.21 Å and 2 Te at 2.55 Å, where Ga had 2 S at 2.34 Å and 2 Te at 2.61 Å. At a charge of −1, it has 2 S at 2.42 to 2.59 Å and 2 Te at 2.78 to 2.81 Å, where Ga had 2 S at 2.34 Å and 2 Te at 2.61 Å, and lies 0.5 Å off the site."], "on_the_method": {"known_error": "Twenty donors' levels were 0.13 eV from measured ones on average, but the eight deeper than 0.1 eV were 0.3 off and the worst 1.2."}}, "run_times": {"this_property": ["Our DFT code, r²SCAN single point (8 atoms, 60 k-points): 13 s on 4 vCPUs (AMD EPYC).", "Our DFT code, HSE06 single point with band energies (8 atoms, 80 k-points, bands at 4 k-points): 2.7 min on 16 vCPUs (AMD EPYC).", "Our DFT code, r²SCAN single point with band energies (8 atoms, 5×5×5 k-mesh, bands at 4 k-points): 18 s on 4 vCPUs (AMD EPYC).", "Our DFT code, r²SCAN DFPT Γ-point phonons, permittivity and Born charges with their ground state (8 atoms, 128 k-points, further k-points of its own for the field's response): 3.0 min on 16 vCPUs (AMD EPYC).", "pydefect, finite-size charge corrections, 20 runs: 2 to 4 s each on 4 vCPUs, summing to 48 s.", "Its runs, timed or not, include those on the perfect crystal, and the semilocal search for the defect's structures."]}}